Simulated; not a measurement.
{"formula": "ZnCoTeO6", "space_group": "P-31c", "property": "band gap and magnetic moments under pressure", "method": {"name": "r²SCAN+U (U = 2.3 eV on Co), from cells of slightly less and more volume with the shape and atoms relaxed, at 0 K", "program": "dft", "known_error": "In our tests of r²SCAN on nine mostly stiff crystals without moments, the gap's dE/d ln V was on average 1.0 eV from the measured one and its dE/dP 7 meV per GPa, though a soft crystal's error per GPa can be many times that, and those tests say nothing of a magnet's slopes."}, "notes": ["The slopes leave out spin–orbit coupling, which can change them.", "The remaining notes are on the crystal's structure and ground state.", "In our tests on oxides, the gap in r²SCAN with a U missed measured ones by 0.5 eV on average, and was about as often too wide as too narrow.", "r²SCAN+U can choose the wrong magnetic order, or give one to a crystal that really has none."], "values": {"gap_slope_with_pressure_meV_per_GPa": -14.4, "gap_slope_with_log_volume_eV": 2.1, "least_direct_gap_slope_with_log_volume_eV": 2.26, "log_moment_slope_with_log_volume": 1.01, "hydrostatic_bulk_modulus_GPa": 146}, "structure": {"cell": {"a": 4.941, "c": 8.939}, "sites": [["Zn", "2b", 0, 0, 0], ["Co", "2c", "1/3", "2/3", 0.25], ["Te", "2d", "2/3", "1/3", 0.25], ["O", "12i", 0.0088, 0.3588, 0.135]], "relaxed_in": "r²SCAN+U (U = 2.3 eV on Co)", "starting_structure": "a calculated one from the Alexandria database"}, "ground_state": {"method": "r²SCAN+U", "program": "dft", "energy_above_hull_meV_per_atom": 60, "band_gap_eV": 1.42, "band_gap_with_spin_orbit_eV": 1.41, "magnetic_order": "antiferromagnetic"}, "notes_on_the_results": {"notes": ["With 2% less and more volume (steps of 0.02 in ln V), and the shape and atoms relaxed, in the same magnetic order, the pressure changes by +3.08 and −2.77 GPa, which is a bulk modulus of 146 GPa. Each 1% of volume changes a by 0.20% and c by 0.59%.", "The r²SCAN+U gap changes by −43 meV when squeezed and by +41 meV when stretched, so dE/d ln V is 2.10 eV and dE/dP is −14.4 meV per GPa.", "The least direct gap changes by −46 meV when squeezed and by +44 meV when stretched, so its dE/d ln V is 2.26 eV and its dE/dP is −15.5 meV per GPa.", "The integral of the spin density's size, which is 0.15 μB per atom, changes by −1.97% when squeezed and by +2.08% when stretched, so d ln m/d ln V is 1.01."]}, "run_times": {"this_property": ["r²SCAN+U relaxation in a fixed cell, 7 runs (36 atoms, 108 k-points, spin-polarised): from 82 s (3 steps) to 3.6 min (7 steps) on 16 vCPUs (AMD EPYC), summing to 16 min.", "r²SCAN+U single point with band energies, 3 runs (36 atoms, 108 k-points, bands at 58 k-points, spin-polarised): 47 to 61 s each on 16 vCPUs (AMD EPYC), summing to 2.8 min.", "Together these used 4.9 vCPU-hours."]}}